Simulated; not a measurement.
{"material": "Si₀.₉₀₆₂₅Ge₀.₀₉₃₇₅/Si₀.₅₃₁₂₅Ge₀.₄₆₈₇₅ on Si(110)", "family": "junctions of silicon, germanium and tin", "design": {"substrate": "Si", "face": "110", "first": "Si0.90625Ge0.09375", "second": "Si0.53125Ge0.46875"}, "junction": "Si₀.₉₀₆₂₅Ge₀.₀₉₃₇₅/Si₀.₅₃₁₂₅Ge₀.₄₆₈₇₅ on Si(110)", "substrate": "Si", "face": "110", "method": "VASP. Each layer is strained to the substrate's lattice and relaxed in r²SCAN+rVV10. Its band edges are HSE06's, plus the shift that spin–orbit coupling gives the valence edge in r²SCAN. A superlattice of the two, relaxed in r²SCAN, lines them up. An alloy's conduction edge is the centre of its lowest unfolded valley. Its valence edge comes from the centre of its cell's three top levels, split again by the standard three-band formula, with its parents' calculated splitting under this strain and the cell's own strength of spin–orbit coupling.", "check_against_measurements": {"summary": "Against 19 measured junctions on (001), the barrier for holes missed by 0.10 eV on average, which passed narrowly. Most were measured by only one laboratory each, 17 have pure silicon as one side, and only three differ in tin, by up to 10%. The four barriers for electrons all join silicon to alloys with at most 35% germanium, so those in germanium-rich or tin alloys are unchecked, as are junctions of germanium with its tin alloys, the (110) face and the gaps.", "properties": {"barrier for holes": {"bar": "met", "least_change_taken_as_resolved": "0.2 eV"}, "barrier for electrons": {"bar": "missed, with only four measured junctions against the six needed, though those were 0.05 eV off on average", "least_change_taken_as_resolved": "0.2 eV"}}}, "limits": "The atoms are at rest and the interfaces abrupt. Each layer is taken as coherent and uniform, whether or not it could be grown so. This method's gaps are mostly too small, by up to about 0.3 eV in cubic III–V compounds, 0.5 in cubic II–VI ones and 0.9 in ZnO, so it can close a narrow gap that is really open. Against the centre of the top levels in cells of 256 atoms, in r²SCAN without spin–orbit coupling, an alloy's valence edge was mostly within 0.04 eV, but up to 0.12 too low in alloys of very unlike anions, whose highest, partly localised level lay up to 0.18 above it. The small cell also mixes the valleys, so the conduction edge can lie 0.3 eV above the cell's lowest level, and is then uncertain by about 0.1.", "definition": "A barrier is the step in energy that a carrier meets in passing from the first layer into the second, as the mean of the superlattice's two interfaces. For electrons it is the second layer's conduction edge less the first's, and for holes the first layer's valence edge less the second's.", "barriers_eV": {"HSE06": {"electrons": 0.083, "holes": -0.382}, "HSE06 with spin–orbit coupling": {"electrons": 0.083, "holes": -0.402}}, "alignment_as_calculated": "of type II, with electrons in the first layer and holes in the second, whose edges lie 0.64 eV apart, though its smaller barrier is near enough to zero for the method's error to change the type", "first_layer": {"material": "Si0.90625Ge0.09375", "cell": "one special quasirandom structure of 32 atoms", "unstrained_a_by_Vegards_law_A": 5.452, "mean_strain_in_plane_percent": -0.37, "strain_along_growth_axis_percent": 0.14, "mean_tensile_stress_in_plane_GPa": -0.7, "mean_bond_lengths_A": {"Ge–Ge": 2.421, "Si–Ge": 2.382, "Si–Si": 2.35}, "band_gap_eV": {"HSE06": 1.06, "HSE06 with spin–orbit coupling": 1.039}, "HSE06_valleys_above_conduction_edge_eV": {"Δ": [0.03, 0.03, 0.0], "X": [0.12, 0.15, 0.09], "L": [1.05, 1.05, 1.0, 0.98], "Γ": [2.13]}, "splitting_of_top_two_valence_bands_from_its_parents_under_this_strain_eV": 0.027, "small_cells_own_highest_level_above_the_valence_edge_eV": -0.0, "structure_before_relaxing": {"cell_A": [[7.682, 0.0, 0.0], [0.0, 10.864, 0.0], [0.0, 0.0, 7.727]], "symbols": ["Si", "Si", "Si", "Si", "Si", "Si", "Si", "Si", "Si", "Si", "Si", "Si", "Si", "Si", "Ge", "Si", "Si", "Si", "Si", "Si", "Si", "Si", "Si", "Si", "Si", "Si", "Si", "Si", "Si", "Ge", "Si", "Ge"], "positions_A": [[0.0, 0.0, 0.966], [0.0, 1.358, 2.898], [1.92, 2.716, 2.898], [1.92, 4.074, 0.966], [0.0, 0.0, 4.83], [0.0, 1.358, 6.761], [1.92, 2.716, 6.761], [1.92, 4.074, 4.83], [0.0, 5.432, 0.966], [0.0, 6.79, 2.898], [1.92, 8.148, 2.898], [1.92, 9.506, 0.966], [0.0, 5.432, 4.83], [0.0, 6.79, 6.761], [1.92, 8.148, 6.761], [1.92, 9.506, 4.83], [3.841, 0.0, 0.966], [3.841, 1.358, 2.898], [5.762, 2.716, 2.898], [5.762, 4.074, 0.966], [3.841, 0.0, 4.83], [3.841, 1.358, 6.761], [5.762, 2.716, 6.761], [5.762, 4.074, 4.83], [3.841, 5.432, 0.966], [3.841, 6.79, 2.898], [5.762, 8.148, 2.898], [5.762, 9.506, 0.966], [3.841, 5.432, 4.83], [3.841, 6.79, 6.761], [5.762, 8.148, 6.761], [5.762, 9.506, 4.83]]}, "structure_after_relaxing": {"cell_A": [[7.682, 0.0, 0.0], [0.0, 10.864, 0.0], [0.0, 0.0, 7.721]], "symbols": ["Si", "Si", "Si", "Si", "Si", "Si", "Si", "Si", "Si", "Si", "Si", "Si", "Si", "Si", "Ge", "Si", "Si", "Si", "Si", "Si", "Si", "Si", "Si", "Si", "Si", "Si", "Si", "Si", "Si", "Ge", "Si", "Ge"], "positions_A": [[-0.002, 0.011, 0.972], [0.0, 1.366, 2.892], [1.917, 2.718, 2.892], [1.916, 4.067, 0.969], [0.02, 0.031, 4.818], [0.004, 1.361, 6.759], [1.921, 2.723, 6.759], [1.916, 4.068, 4.822], [-0.001, 5.425, 0.969], [0.003, 6.784, 2.892], [1.92, 8.15, 2.895], [1.918, 9.529, 0.993], [-0.004, 5.43, 4.821], [-0.02, 6.764, 6.76], [1.895, 8.173, 6.756], [1.917, 9.53, 4.797], [3.845, 0.005, 0.969], [3.841, 1.366, 2.892], [5.765, 2.713, 2.896], [5.765, 4.062, 0.972], [3.822, 0.026, 4.822], [3.837, 1.36, 6.759], [5.761, 2.717, 6.756], [5.765, 4.062, 4.819], [3.84, 5.404, 0.993], [3.838, 6.784, 2.892], [5.762, 8.129, 2.871], [5.766, 9.507, 0.97], [3.844, 5.41, 4.798], [3.863, 6.763, 6.759], [5.786, 8.149, 6.78], [5.765, 9.507, 4.821]]}}, "second_layer": {"material": "Si0.53125Ge0.46875", "cell": "one special quasirandom structure of 32 atoms", "unstrained_a_by_Vegards_law_A": 5.534, "mean_strain_in_plane_percent": -1.84, "strain_along_growth_axis_percent": 0.66, "mean_tensile_stress_in_plane_GPa": -3.6, "mean_bond_lengths_A": {"Ge–Ge": 2.414, "Si–Ge": 2.374, "Si–Si": 2.337}, "band_gap_eV": {"HSE06": 0.761, "HSE06 with spin–orbit coupling": 0.72}, "HSE06_valleys_above_conduction_edge_eV": {"Δ": [0.2, 0.2, 0.0], "X": [0.32, 0.33, 0.02], "L": [0.92, 0.93, 0.62, 0.62], "Γ": [1.86]}, "splitting_of_top_two_valence_bands_from_its_parents_under_this_strain_eV": 0.094, "small_cells_own_highest_level_above_the_valence_edge_eV": -0.002, "structure_before_relaxing": {"cell_A": [[7.682, 0.0, 0.0], [0.0, 10.864, 0.0], [0.0, 0.0, 7.914]], "symbols": ["Ge", "Si", "Si", "Ge", "Si", "Ge", "Si", "Si", "Ge", "Si", "Ge", "Si", "Si", "Ge", "Ge", "Ge", "Ge", "Si", "Si", "Si", "Si", "Ge", "Si", "Ge", "Si", "Si", "Ge", "Ge", "Si", "Ge", "Ge", "Si"], "positions_A": [[0.0, 0.0, 0.989], [0.0, 1.358, 2.968], [1.92, 2.716, 2.968], [1.92, 4.074, 0.989], [0.0, 0.0, 4.946], [0.0, 1.358, 6.925], [1.92, 2.716, 6.925], [1.92, 4.074, 4.946], [0.0, 5.432, 0.989], [0.0, 6.79, 2.968], [1.92, 8.148, 2.968], [1.92, 9.506, 0.989], [0.0, 5.432, 4.946], [0.0, 6.79, 6.925], [1.92, 8.148, 6.925], [1.92, 9.506, 4.946], [3.841, 0.0, 0.989], [3.841, 1.358, 2.968], [5.762, 2.716, 2.968], [5.762, 4.074, 0.989], [3.841, 0.0, 4.946], [3.841, 1.358, 6.925], [5.762, 2.716, 6.925], [5.762, 4.074, 4.946], [3.841, 5.432, 0.989], [3.841, 6.79, 2.968], [5.762, 8.148, 2.968], [5.762, 9.506, 0.989], [3.841, 5.432, 4.946], [3.841, 6.79, 6.925], [5.762, 8.148, 6.925], [5.762, 9.506, 4.946]]}, "structure_after_relaxing": {"cell_A": [[7.682, 0.0, 0.0], [0.0, 10.864, 0.0], [0.0, 0.0, 7.878]], "symbols": ["Ge", "Si", "Si", "Ge", "Si", "Ge", "Si", "Si", "Ge", "Si", "Ge", "Si", "Si", "Ge", "Ge", "Ge", "Ge", "Si", "Si", "Si", "Si", "Ge", "Si", "Ge", "Si", "Si", "Ge", "Ge", "Si", "Ge", "Ge", "Si"], "positions_A": [[0.028, 0.034, 1.015], [-0.001, 1.381, 2.979], [1.923, 2.706, 2.992], [1.945, 4.031, 0.998], [-0.026, 0.033, 4.895], [-0.001, 1.382, 6.867], [1.924, 2.755, 6.857], [1.922, 4.063, 4.911], [-0.029, 5.419, 1.013], [0.001, 6.754, 2.982], [1.925, 8.124, 2.935], [1.921, 9.499, 1.0], [0.027, 5.417, 4.896], [0.001, 6.755, 6.863], [1.926, 8.181, 6.912], [1.924, 9.543, 4.907], [3.813, 0.033, 1.015], [3.841, 1.377, 2.982], [5.758, 2.707, 2.939], [5.737, 4.032, 0.999], [3.867, 0.033, 4.894], [3.841, 1.375, 6.863], [5.757, 2.755, 6.91], [5.761, 4.064, 4.911], [3.868, 5.416, 1.013], [3.841, 6.733, 2.958], [5.758, 8.123, 2.996], [5.762, 9.494, 0.999], [3.815, 5.418, 4.897], [3.841, 6.732, 6.89], [5.756, 8.18, 6.851], [5.758, 9.545, 4.906]]}}, "superlattice_before_relaxing": {"cell_A": [[7.682, 0.0, 0.0], [0.0, 10.864, 0.0], [0.0, 0.0, 31.197]], "symbols": ["Si", "Si", "Si", "Si", "Si", "Si", "Si", "Si", "Si", "Si", "Si", "Si", "Si", "Si", "Ge", "Si", "Si", "Si", "Si", "Si", "Si", "Si", "Si", "Si", "Si", "Si", "Si", "Si", "Si", "Ge", "Si", "Ge", "Si", "Si", "Si", "Si", "Si", "Si", "Si", "Si", "Si", "Si", "Si", "Si", "Si", "Si", "Ge", "Si", "Si", "Si", "Si", "Si", "Si", "Si", "Si", "Si", "Si", "Si", "Si", "Si", "Si", "Ge", "Si", "Ge", "Ge", "Si", "Si", "Ge", "Si", "Ge", "Si", "Si", "Ge", "Si", "Ge", "Si", "Si", "Ge", "Ge", "Ge", "Ge", "Si", "Si", "Si", "Si", "Ge", "Si", "Ge", "Si", "Si", "Ge", "Ge", "Si", "Ge", "Ge", "Si", "Ge", "Si", "Si", "Ge", "Si", "Ge", "Si", "Si", "Ge", "Si", "Ge", "Si", "Si", "Ge", "Ge", "Ge", "Ge", "Si", "Si", "Si", "Si", "Ge", "Si", "Ge", "Si", "Si", "Ge", "Ge", "Si", "Ge", "Ge", "Si"], "positions_A": [[7.68, 0.011, 0.972], [0.0, 1.366, 2.892], [1.917, 2.718, 2.892], [1.916, 4.067, 0.969], [0.02, 0.031, 4.818], [0.004, 1.361, 6.759], [1.921, 2.723, 6.759], [1.916, 4.068, 4.822], [7.681, 5.425, 0.969], [0.003, 6.784, 2.892], [1.92, 8.15, 2.895], [1.918, 9.529, 0.993], [7.678, 5.43, 4.821], [7.662, 6.764, 6.76], [1.895, 8.173, 6.756], [1.917, 9.53, 4.797], [3.845, 0.005, 0.969], [3.841, 1.366, 2.892], [5.765, 2.713, 2.896], [5.765, 4.062, 0.972], [3.822, 0.026, 4.822], [3.837, 1.36, 6.759], [5.761, 2.717, 6.756], [5.765, 4.062, 4.819], [3.84, 5.404, 0.993], [3.838, 6.784, 2.892], [5.762, 8.129, 2.871], [5.766, 9.507, 0.97], [3.844, 5.41, 4.798], [3.863, 6.763, 6.759], [5.786, 8.149, 6.78], [5.765, 9.507, 4.821], [7.68, 0.011, 8.693], [0.0, 1.366, 10.613], [1.917, 2.718, 10.613], [1.916, 4.067, 8.69], [0.02, 0.031, 12.539], [0.004, 1.361, 14.48], [1.921, 2.723, 14.48], [1.916, 4.068, 12.543], [7.681, 5.425, 8.69], [0.003, 6.784, 10.612], [1.92, 8.15, 10.615], [1.918, 9.529, 8.714], [7.678, 5.43, 12.542], [7.662, 6.764, 14.48], [1.895, 8.173, 14.476], [1.917, 9.53, 12.518], [3.845, 0.005, 8.69], [3.841, 1.366, 10.613], [5.765, 2.713, 10.616], [5.765, 4.062, 8.693], [3.822, 0.026, 12.543], [3.837, 1.36, 14.48], [5.761, 2.717, 14.476], [5.765, 4.062, 12.539], [3.84, 5.404, 8.714], [3.838, 6.784, 10.612], [5.762, 8.129, 10.592], [5.766, 9.507, 8.69], [3.844, 5.41, 12.519], [3.863, 6.763, 14.48], [5.786, 8.149, 14.5], [5.765, 9.507, 12.542], [0.028, 0.034, 16.456], [7.681, 1.381, 18.421], [1.923, 2.706, 18.434], [1.945, 4.031, 16.44], [7.656, 0.033, 20.337], [7.681, 1.382, 22.309], [1.924, 2.755, 22.299], [1.922, 4.063, 20.352], [7.653, 5.419, 16.455], [0.001, 6.754, 18.424], [1.925, 8.124, 18.377], [1.921, 9.499, 16.442], [0.027, 5.417, 20.337], [0.001, 6.755, 22.305], [1.926, 8.181, 22.353], [1.924, 9.543, 20.349], [3.813, 0.033, 16.456], [3.841, 1.377, 18.424], [5.758, 2.707, 18.38], [5.737, 4.032, 16.44], [3.867, 0.033, 20.336], [3.841, 1.375, 22.305], [5.757, 2.755, 22.352], [5.761, 4.064, 20.353], [3.868, 5.416, 16.455], [3.841, 6.733, 18.4], [5.758, 8.123, 18.437], [5.762, 9.494, 16.44], [3.815, 5.418, 20.338], [3.841, 6.732, 22.332], [5.756, 8.18, 22.292], [5.758, 9.545, 20.348], [0.028, 0.034, 24.334], [7.681, 1.381, 26.299], [1.923, 2.706, 26.312], [1.945, 4.031, 24.318], [7.656, 0.033, 28.215], [7.681, 1.382, 30.187], [1.924, 2.755, 30.177], [1.922, 4.063, 28.23], [7.653, 5.419, 24.333], [0.001, 6.754, 26.302], [1.925, 8.124, 26.255], [1.921, 9.499, 24.32], [0.027, 5.417, 28.215], [0.001, 6.755, 30.183], [1.926, 8.181, 30.231], [1.924, 9.543, 28.227], [3.813, 0.033, 24.334], [3.841, 1.377, 26.301], [5.758, 2.707, 26.258], [5.737, 4.032, 24.318], [3.867, 0.033, 28.214], [3.841, 1.375, 30.183], [5.757, 2.755, 30.23], [5.761, 4.064, 28.231], [3.868, 5.416, 24.333], [3.841, 6.733, 26.278], [5.758, 8.123, 26.315], [5.762, 9.494, 24.318], [3.815, 5.418, 28.216], [3.841, 6.732, 30.21], [5.756, 8.18, 30.17], [5.758, 9.545, 28.225]]}, "superlattice_after_relaxing": {"cell_A": [[7.682, 0.0, 0.0], [0.0, 10.864, 0.0], [0.0, 0.0, 31.197]], "symbols": ["Si", "Si", "Si", "Si", "Si", "Si", "Si", "Si", "Si", "Si", "Si", "Si", "Si", "Si", "Ge", "Si", "Si", "Si", "Si", "Si", "Si", "Si", "Si", "Si", "Si", "Si", "Si", "Si", "Si", "Ge", "Si", "Ge", "Si", "Si", "Si", "Si", "Si", "Si", "Si", "Si", "Si", "Si", "Si", "Si", "Si", "Si", "Ge", "Si", "Si", "Si", "Si", "Si", "Si", "Si", "Si", "Si", "Si", "Si", "Si", "Si", "Si", "Ge", "Si", "Ge", "Ge", "Si", "Si", "Ge", "Si", "Ge", "Si", "Si", "Ge", "Si", "Ge", "Si", "Si", "Ge", "Ge", "Ge", "Ge", "Si", "Si", "Si", "Si", "Ge", "Si", "Ge", "Si", "Si", "Ge", "Ge", "Si", "Ge", "Ge", "Si", "Ge", "Si", "Si", "Ge", "Si", "Ge", "Si", "Si", "Ge", "Si", "Ge", "Si", "Si", "Ge", "Ge", "Ge", "Ge", "Si", "Si", "Si", "Si", "Ge", "Si", "Ge", "Si", "Si", "Ge", "Ge", "Si", "Ge", "Ge", "Si"], "positions_A": [[7.683, -0.001, 0.995], [0.002, 1.371, 2.896], [1.918, 2.722, 2.886], [1.919, 4.07, 0.961], [0.021, 0.034, 4.82], [0.004, 1.364, 6.758], [1.921, 2.725, 6.754], [1.916, 4.07, 4.816], [7.683, 5.415, 0.984], [0.003, 6.784, 2.895], [1.92, 8.146, 2.902], [1.921, 9.528, 1.009], [7.677, 5.429, 4.821], [7.662, 6.764, 6.758], [1.895, 8.172, 6.756], [1.917, 9.531, 4.799], [3.841, 0.001, 0.998], [3.839, 1.373, 2.901], [5.764, 2.713, 2.895], [5.763, 4.071, 0.978], [3.821, 0.028, 4.825], [3.837, 1.363, 6.759], [5.761, 2.718, 6.754], [5.765, 4.063, 4.817], [3.84, 5.411, 0.977], [3.838, 6.784, 2.884], [5.762, 8.127, 2.873], [5.761, 9.524, 0.992], [3.845, 5.409, 4.791], [3.863, 6.761, 6.755], [5.786, 8.15, 6.777], [5.765, 9.51, 4.821], [7.68, 0.013, 8.69], [0.0, 1.368, 10.608], [1.917, 2.719, 10.606], [1.917, 4.068, 8.684], [0.02, 0.029, 12.531], [0.005, 1.383, 14.451], [1.924, 2.72, 14.449], [1.916, 4.075, 12.529], [7.681, 5.423, 8.686], [0.002, 6.785, 10.605], [1.92, 8.149, 10.611], [1.918, 9.531, 8.712], [7.678, 5.429, 12.531], [7.662, 6.766, 14.46], [1.897, 8.163, 14.468], [1.918, 9.528, 12.513], [3.844, 0.007, 8.686], [3.841, 1.368, 10.606], [5.765, 2.713, 10.615], [5.765, 4.061, 8.691], [3.821, 0.022, 12.529], [3.836, 1.375, 14.444], [5.757, 2.721, 14.469], [5.764, 4.066, 12.536], [3.84, 5.403, 8.712], [3.838, 6.784, 10.612], [5.762, 8.129, 10.583], [5.765, 9.51, 8.685], [3.844, 5.408, 12.519], [3.863, 6.746, 14.493], [5.783, 8.128, 14.469], [5.764, 9.507, 12.53], [0.026, 0.047, 16.434], [7.679, 1.376, 18.416], [1.922, 2.701, 18.439], [1.943, 4.028, 16.448], [7.654, 0.031, 20.334], [7.681, 1.379, 22.308], [1.924, 2.754, 22.303], [1.922, 4.06, 20.356], [7.651, 5.429, 16.44], [0.001, 6.753, 18.42], [1.925, 8.127, 18.369], [1.917, 9.5, 16.428], [0.029, 5.418, 20.335], [0.001, 6.754, 22.305], [1.926, 8.182, 22.354], [1.924, 9.543, 20.345], [3.816, 0.039, 16.427], [3.843, 1.369, 18.414], [5.758, 2.705, 18.38], [5.739, 4.021, 16.435], [3.869, 0.032, 20.331], [3.842, 1.373, 22.304], [5.757, 2.755, 22.352], [5.761, 4.063, 20.352], [3.869, 5.408, 16.472], [3.842, 6.732, 18.408], [5.758, 8.126, 18.435], [5.766, 9.479, 16.419], [3.813, 5.419, 20.343], [3.841, 6.731, 22.335], [5.757, 8.181, 22.294], [5.758, 9.543, 20.347], [0.029, 0.034, 24.338], [7.68, 1.38, 26.305], [1.923, 2.705, 26.32], [1.946, 4.03, 24.324], [7.655, 0.036, 28.224], [7.681, 1.359, 30.217], [1.921, 2.758, 30.205], [1.922, 4.056, 28.243], [7.652, 5.42, 24.338], [0.002, 6.753, 26.31], [1.925, 8.125, 26.259], [1.92, 9.498, 24.322], [0.028, 5.419, 28.226], [0.001, 6.751, 30.204], [1.922, 8.191, 30.24], [1.923, 9.547, 28.232], [3.812, 0.033, 24.339], [3.842, 1.375, 26.31], [5.758, 2.706, 26.261], [5.736, 4.031, 24.32], [3.868, 0.038, 28.229], [3.842, 1.36, 30.22], [5.762, 2.751, 30.236], [5.761, 4.06, 28.234], [3.868, 5.416, 24.336], [3.841, 6.733, 26.279], [5.758, 8.124, 26.326], [5.763, 9.492, 24.325], [3.814, 5.419, 28.214], [3.841, 6.746, 30.197], [5.76, 8.202, 30.204], [5.759, 9.545, 28.24]]}, "run_times": ["r²SCAN+rVV10 relaxation of a strained layer in VASP, 2 runs (32 atoms): 847 to 1,494 s each on 16 vCPUs (AMD EPYC).", "r²SCAN and HSE06 levels of a strained layer in VASP, 2 runs (32 atoms): 451 to 1,737 s each on 16 vCPUs (AMD EPYC).", "r²SCAN levels of a strained layer, without and with spin–orbit coupling, in VASP, 2 runs (32 atoms): 384 to 842 s each on 16 vCPUs (AMD EPYC, Intel Xeon).", "r²SCAN relaxation of the superlattice in VASP (128 atoms): 624 s on 60 vCPUs (AMD EPYC)."]}